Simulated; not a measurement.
{"subject": "Diffusion of Ag along the Σ3 (111)[1-10] symmetric tilt boundary of Rh (fcc)", "series": ["Solutes and the host's own atoms diffusing along the Σ3 (111)[1-10] symmetric tilt boundary of Rh (fcc), in which the moving element changes", "Diffusion of Ag along grain boundaries of Rh (fcc), in which the boundary changes", "Diffusion of Ag along the Σ3 (111)[1-10] symmetric tilt boundary of metals, in which the host changes"], "method": "Plane-wave PAW r²SCAN, at a cutoff of 450 eV, with no spin–orbit coupling, zero-point energy, tunnelling or entropy. The periodic cell has 144 sites and one defect, 9.3 Å from its images. Its size is fixed, as are the atoms at its second boundary, 13.2 Å away. The perfect crystal's cell has 108 sites, and meshes that are about as dense. A learned potential proposed the defect's forms and the hops between them, some of several atoms at once, within about 4.5 Å of the boundary. An optimiser of ours then relaxed on r²SCAN's forces the forms that might be lowest, and the forms and saddles of the lowest routes, aiming at 0.03 eV/Å, on 6 k-points and with a Gaussian smearing of 0.25 eV. Those runs had no spin. Hops in which atoms pass from site to site in a ring round the cell were left out. Each relaxed hop was traced from end to end, in steps that move no atom by more than about 1 Å, so a short one may have no points but its ends and its top. No frequencies were calculated. Each energy is a single point on 30 k-points, with a search for lower electronic states, extrapolated from a smearing of 0.15 eV. There the program solves a few k-points and interpolates to the rest, and the search's trials take a coarser mesh. The other methods are such single points on r²SCAN's deciding structures, on 30 k-points, scaled to their own volume of Rh: PBEsol (360 eV, lengths × 0.9943) and RPBE (360 eV, lengths × 1.0142). Lengths, charges and moments are r²SCAN's. A route is a chain of hops that carries Ag on without end, at least partly along the named direction, and its migration barrier is its highest point over that defect's lowest form. A guest and its vacancy or extra atom travel together, within about half the cell's width, so routes on which they part are left out. Each activation energy counts from the lowest state in its own cell, so where the boundary binds the mover it can have a higher one than the crystal and still carry more. An activation energy adds the cost of forming that defect from the lowest state of Ag in the same cell, with the host's atoms taken from or given to the perfect crystal.", "known_errors": "In random cases without a gap, a second search, twice as hard and on another potential, changed the easiest direction's value by 0.03 eV on average (2% of the mean value), and by over 0.1 eV in 4 of 32, and the other direction's by 0.02 eV on average (1% of the mean value), and by over 0.1 eV in 3 of 32. In tests, mostly of metals' grain boundaries, a new search in a cell of about twice the area changed the easiest direction's value by 0.15 eV on average (8% of the mean value), and by over 0.1 eV in 7 of 12, and the other direction's by 0.13 eV on average (6% of the mean value), and by over 0.1 eV in 3 of 11. One ordered boundary or interface at 0 K isn't a real one, which is more disordered and has many routes.", "lab_check": "This sort missed its lab check, of activation energies in metals. Differences between guests in one metal were off by 0.41 eV, or 148% of their measured size. Differences between metals' self-diffusion were off by 0.50 eV, or 54% of their measured size. Most guests' measurements are of the triple product, which includes segregation, and were compared with the route's top over the guest in the perfect crystal. The median of three of our higher-energy boundaries stood for a polycrystal. Each was taken in its easiest direction, though a real polycrystal needs the harder ones too.", "clean_boundary": {"method": "r²SCAN", "crystal": "fcc", "sigma": 3, "disorientation_deg": 60.0, "energy_J_m2": 0.133, "excess_volume_A": 0.0, "work_of_separation_J_m2": 4.39, "roomiest_hole_radius_A": 1.9, "roomiest_hole_radius_in_the_bulk_A": 1.9, "repeat_in_coincidence_cells": 1, "found_by": "A search of 3,485 trials on interatomic potentials, ranked by the learned PET-MAD, varied the grains' slide, the boundary's number of atoms and its repeat, at the crystal's composition. r²SCAN relaxed the lowest candidates, and this is the lowest of those that ended soundly, or the simplest that ties with it."}, "in_the_perfect_crystal": [{"defect": "Ag on a site", "searched": {"PET-MAD": {"starts": 5, "forms": 1}, "r²SCAN": {"forms": 1}}, "forms": [{"form": "A", "Ag": {"neighbours_A": {"Rh": [2.73, 2.73, 2.73, 2.73, 2.73, 2.73, 2.73, 2.73, 2.73, 2.73, 2.73, 2.73]}, "next_atom_beyond_those_A": 3.79, "Voronoi_volume_A3": 14.4, "from_the_nearest_Rh_site_A": 0.0, "Bader_charge_e": 0.06}, "over_the_lowest_form_eV": {"r²SCAN": 0.0}}], "lowest_form_over_the_lowest_state_of_Ag_here_eV": {"r²SCAN": 0.0, "PBEsol": 0.0, "RPBE": 0.0}}, {"defect": "Ag in place of Rh, with one Rh vacancy", "searched": {"PET-MAD": {"starts": 20, "forms": 5, "paths": 14}, "r²SCAN": {"forms": 4, "paths": 2, "further_tops_looked_at": 2}}, "forms": [{"form": "A", "Ag": {"neighbours_A": {"Rh": [2.68, 2.68, 2.68, 2.68, 2.72, 2.72, 2.77, 2.77, 2.77, 2.77, 2.83]}, "next_atom_beyond_those_A": 3.67, "Voronoi_volume_A3": 15.7, "from_the_nearest_Rh_site_A": 0.12, "Bader_charge_e": 0.06}, "emptiest_Rh_site_before_it_was_emptied": {"neighbours_A": {"Rh": [2.69, 2.69, 2.69, 2.69, 2.69, 2.69, 2.69, 2.69, 2.69, 2.69, 2.69, 2.69]}, "next_atom_beyond_those_A": 3.8, "Voronoi_volume_A3": 13.7}, "nearest_atom_to_that_site_now_A": 2.57, "Ag_to_that_A": 2.57, "over_the_lowest_form_eV": {"r²SCAN": 0.0}}, {"form": "B", "Ag": {"neighbours_A": {"Rh": [2.72, 2.72, 2.72, 2.73, 2.73, 2.73, 2.73, 2.73, 2.74, 2.74, 2.74, 2.74]}, "next_atom_beyond_those_A": 3.78, "Voronoi_volume_A3": 14.4, "from_the_nearest_Rh_site_A": 0.01, "Bader_charge_e": 0.06}, "emptiest_Rh_site_before_it_was_emptied": {"neighbours_A": {"Rh": [2.69, 2.69, 2.69, 2.69, 2.69, 2.69, 2.69, 2.69, 2.69, 2.69, 2.69, 2.69]}, "next_atom_beyond_those_A": 3.8, "Voronoi_volume_A3": 13.7}, "nearest_atom_to_that_site_now_A": 2.61, "Ag_to_that_A": 4.64, "over_the_lowest_form_eV": {"r²SCAN": 0.13}}], "lowest_form_over_the_lowest_state_of_Ag_here_eV": {"r²SCAN": 1.62, "PBEsol": 1.84, "RPBE": 1.5}, "main_hops": [{"hop": 1, "between_forms": ["A", "A"], "atoms_that_move_A": [["Ag", 2.45]], "Ag_at_the_top": {"neighbours_A": {"Rh": [2.51, 2.51, 2.51, 2.51, 2.96, 2.96, 2.96, 2.96]}, "next_atom_beyond_those_A": 3.52, "Voronoi_volume_A3": 17.8, "Bader_charge_e": 0.12}, "top_over_its_two_ends_eV": {"r²SCAN": [1.04, 1.04]}, "top_over_the_lowest_form_eV": {"r²SCAN": 1.04}}, {"hop": 2, "between_forms": ["A", "B"], "atoms_that_move_A": [["Rh", 2.57]], "Rh_at_the_top": {"neighbours_A": {"Rh": [2.45, 2.46, 2.46, 2.47, 2.88, 2.92, 2.92, 2.92]}, "next_atom_beyond_those_A": 3.43, "Voronoi_volume_A3": 17.2, "Bader_charge_e": 0.07}, "top_over_its_two_ends_eV": {"r²SCAN": [1.83, 1.7]}, "top_over_the_lowest_form_eV": {"r²SCAN": 1.83}}], "lowest_route_in_any_direction": {"hops_in_a_repeat": 7, "repeat_A": 2.69, "highest_hop": 2, "migration_barrier_eV": {"r²SCAN": 1.83, "PBEsol": 1.98, "RPBE": 1.7}}}, {"defect": "Ag as an interstitial, or on a site beside an interstitial Rh atom", "not_calculated": "The learned potential put this defect's forms, and any routes that it found, over 1 eV above another's."}], "at_the_boundary": [{"defect": "Ag on a site", "searched": {"PET-MAD": {"starts": 15, "forms": 3}, "r²SCAN": {"forms": 3}}, "forms": [{"form": "A", "Ag": {"height_A": 0.0, "neighbours_A": {"Rh": [2.72, 2.72, 2.73, 2.73, 2.73, 2.73, 2.73, 2.73, 2.73, 2.73, 2.73, 2.74]}, "next_atom_beyond_those_A": 3.79, "Voronoi_volume_A3": 14.4, "from_the_nearest_Rh_site_A": 0.01, "Bader_charge_e": 0.05}, "over_the_lowest_form_eV": {"r²SCAN": 0.0}}, {"form": "B", "Ag": {"height_A": 2.2, "neighbours_A": {"Rh": [2.72, 2.72, 2.72, 2.72, 2.72, 2.72, 2.73, 2.73, 2.73, 2.74, 2.74, 2.74]}, "next_atom_beyond_those_A": 3.78, "Voronoi_volume_A3": 14.3, "from_the_nearest_Rh_site_A": 0.01, "Bader_charge_e": 0.07}, "over_the_lowest_form_eV": {"r²SCAN": 0.05}}, {"form": "C", "Ag": {"height_A": 4.39, "neighbours_A": {"Rh": [2.72, 2.72, 2.72, 2.72, 2.72, 2.72, 2.73, 2.73, 2.73, 2.73, 2.73, 2.73]}, "next_atom_beyond_those_A": 3.79, "Voronoi_volume_A3": 14.3, "from_the_nearest_Rh_site_A": 0.01, "Bader_charge_e": 0.06}, "over_the_lowest_form_eV": {"r²SCAN": 0.1}}], "lowest_form_over_the_lowest_state_of_Ag_here_eV": {"r²SCAN": 0.0, "PBEsol": 0.0, "RPBE": 0.0}}, {"defect": "Ag in place of Rh, with one Rh vacancy", "searched": {"PET-MAD": {"starts": 59, "forms": 29, "paths": 80}, "r²SCAN": {"forms": 5, "paths": 3, "further_tops_looked_at": 4}}, "forms": [{"form": "A", "Ag": {"height_A": 0.0, "neighbours_A": {"Rh": [2.67, 2.68, 2.68, 2.69, 2.72, 2.72, 2.77, 2.78, 2.78, 2.78, 2.83]}, "next_atom_beyond_those_A": 3.67, "Voronoi_volume_A3": 15.7, "from_the_nearest_Rh_site_A": 0.12, "Bader_charge_e": 0.06}, "emptiest_Rh_site_before_it_was_emptied": {"height_A": 0.0, "neighbours_A": {"Rh": [2.69, 2.69, 2.69, 2.69, 2.69, 2.69, 2.69, 2.69, 2.69, 2.69, 2.69, 2.69]}, "next_atom_beyond_those_A": 3.8, "Voronoi_volume_A3": 13.8}, "nearest_atom_to_that_site_now_A": 2.57, "Ag_to_that_A": 2.57, "over_the_lowest_form_eV": {"r²SCAN": 0.0}}, {"form": "B", "Ag": {"height_A": 0.1, "neighbours_A": {"Rh": [2.68, 2.68, 2.68, 2.68, 2.72, 2.72, 2.76, 2.76, 2.76, 2.8, 2.8]}, "next_atom_beyond_those_A": 3.67, "Voronoi_volume_A3": 15.6, "from_the_nearest_Rh_site_A": 0.12, "Bader_charge_e": 0.06}, "emptiest_Rh_site_before_it_was_emptied": {"height_A": 2.2, "neighbours_A": {"Rh": [2.68, 2.68, 2.68, 2.69, 2.69, 2.69, 2.69, 2.69, 2.69, 2.69, 2.69, 2.69]}, "next_atom_beyond_those_A": 3.8, "Voronoi_volume_A3": 13.7}, "nearest_atom_to_that_site_now_A": 2.58, "Ag_to_that_A": 2.58, "over_the_lowest_form_eV": {"r²SCAN": 0.09}}, {"form": "C", "Ag": {"height_A": 0.0, "neighbours_A": {"Rh": [2.72, 2.72, 2.72, 2.72, 2.72, 2.73, 2.73, 2.73, 2.74, 2.74, 2.75, 2.75]}, "next_atom_beyond_those_A": 3.79, "Voronoi_volume_A3": 14.4, "from_the_nearest_Rh_site_A": 0.01, "Bader_charge_e": 0.05}, "emptiest_Rh_site_before_it_was_emptied": {"height_A": 0.0, "neighbours_A": {"Rh": [2.69, 2.69, 2.69, 2.69, 2.69, 2.69, 2.69, 2.69, 2.69, 2.69, 2.69, 2.69]}, "next_atom_beyond_those_A": 3.8, "Voronoi_volume_A3": 13.8}, "nearest_atom_to_that_site_now_A": 2.6, "Ag_to_that_A": 4.65, "over_the_lowest_form_eV": {"r²SCAN": 0.16}}], "lowest_form_over_the_lowest_state_of_Ag_here_eV": {"r²SCAN": 1.46, "PBEsol": 1.68, "RPBE": 1.35}, "main_hops": [{"hop": 1, "between_forms": ["A", "A"], "atoms_that_move_A": [["Ag", 2.45]], "Ag_at_the_top": {"height_A": 0.0, "neighbours_A": {"Rh": [2.46, 2.53, 2.53, 2.54, 2.91, 2.91, 2.92, 2.92]}, "next_atom_beyond_those_A": 3.46, "Voronoi_volume_A3": 17.7, "Bader_charge_e": 0.12}, "top_over_its_two_ends_eV": {"r²SCAN": [1.0, 1.0]}, "top_over_the_lowest_form_eV": {"r²SCAN": 1.0}}, {"hop": 2, "between_forms": ["A", "C"], "atoms_that_move_A": [["Rh", 2.56]], "Rh_at_the_top": {"height_A": 0.0, "neighbours_A": {"Rh": [2.38, 2.48, 2.49, 2.51, 2.83, 2.84, 2.85, 2.86]}, "next_atom_beyond_those_A": 3.41, "Voronoi_volume_A3": 17.0, "Bader_charge_e": 0.06}, "top_over_its_two_ends_eV": {"r²SCAN": [1.6, 1.44]}, "top_over_the_lowest_form_eV": {"r²SCAN": 1.6}}, {"hop": 3, "between_forms": ["A", "C"], "atoms_that_move_A": [["Rh", 2.6]], "Rh_at_the_top": {"height_A": 0.0, "neighbours_A": {"Rh": [2.38, 2.48, 2.48, 2.51, 2.85, 2.85, 2.89, 2.89]}, "next_atom_beyond_those_A": 3.34, "Voronoi_volume_A3": 17.0, "Bader_charge_e": 0.06}, "top_over_its_two_ends_eV": {"r²SCAN": [1.63, 1.47]}, "top_over_the_lowest_form_eV": {"r²SCAN": 1.63}}], "lowest_route_along_[1-10]": {"hops_in_a_repeat": 6, "repeat_A": {"[1-10]": 1.34, "[11-2]": 2.33}, "highest_hop": 3, "migration_barrier_eV": {"r²SCAN": 1.63, "PBEsol": 1.76, "RPBE": 1.51}}, "lowest_route_along_[11-2]": {"hops_in_a_repeat": 6, "repeat_A": {"[1-10]": 1.34, "[11-2]": 2.33}, "highest_hop": 3, "migration_barrier_eV": {"r²SCAN": 1.63, "PBEsol": 1.76, "RPBE": 1.51}}}, {"defect": "Ag as an interstitial, or on a site beside an interstitial Rh atom", "not_calculated": "The learned potential put this defect's forms, and any routes that it found, over 1 eV above another's."}], "result": {"in the perfect crystal": {"carried_in_r²SCAN_by": "Ag in place of Rh, with one Rh vacancy", "activation_energy_eV": {"r²SCAN": 3.45, "PBEsol": 3.82, "RPBE": 3.2}}, "along [1-10]": {"carried_in_r²SCAN_by": "Ag in place of Rh, with one Rh vacancy", "activation_energy_eV": {"r²SCAN": 3.09, "PBEsol": 3.44, "RPBE": 2.86}}, "along [11-2]": {"carried_in_r²SCAN_by": "Ag in place of Rh, with one Rh vacancy", "activation_energy_eV": {"r²SCAN": 3.09, "PBEsol": 3.44, "RPBE": 2.86}}, "segregation_energy_eV_negative_if_bound": {"r²SCAN": -0.09, "PBEsol": -0.08, "RPBE": -0.08}, "easiest_top_over_the_lowest_state_in_the_perfect_crystal_eV": {"r²SCAN": 2.99, "PBEsol": 3.35, "RPBE": 2.78}, "easiest_direction_less_the_perfect_crystal_eV": {"r²SCAN": -0.37, "PBEsol": -0.39, "RPBE": -0.34}, "agreement": "The methods agree on the sign. In r²SCAN, PBEsol and RPBE the activation energy is lower along the boundary. They span 0.05 eV, or 13% of the largest.", "with_the_segregation_energy_counted": {"about": "That difference plus the segregation energy is the change in the activation energy of the flux of Ag, while it's dilute and in equilibrium with the perfect crystal. A strongly bound one soon fills its sites, and then gains less.", "easiest_direction_less_the_perfect_crystal_eV": {"r²SCAN": -0.46, "PBEsol": -0.47, "RPBE": -0.41}, "agreement": "The methods agree on the sign. In r²SCAN, PBEsol and RPBE that flux has a lower activation energy along the boundary. They span 0.06 eV, or 13% of the largest."}, "log10_rates": {"about": "The common logarithm of (kT/h) exp(−E/kT), per second, with that activation energy as E. The prefactor is assumed, and entropies and correlation are left out, so it may be off by a few powers of ten.", "at_100_C": {"easiest direction": {"r²SCAN": -28.8, "PBEsol": -33.6, "RPBE": -25.7, "spread": 7.9}, "perfect crystal": {"r²SCAN": -33.7, "PBEsol": -38.7, "RPBE": -30.3, "spread": 8.4}}, "at_400_C": {"easiest direction": {"r²SCAN": -10.0, "PBEsol": -12.6, "RPBE": -8.3, "spread": 4.3}, "perfect crystal": {"r²SCAN": -12.7, "PBEsol": -15.5, "RPBE": -10.8, "spread": 4.7}}}}, "structures": {"of": "Ag in place of Rh, with one Rh vacancy, at the boundary, relaxed in r²SCAN", "cell_A": [[8.0623, 4.6548, 0.0], [-8.0623, 4.6548, 0.0], [0.0, 0.0, 26.3366]], "boundary_at_z_A": 13.17, "symbols": "Rh Rh Rh Rh Rh Rh Rh Rh Rh Rh Rh Rh Rh Rh Rh Rh Rh Rh Rh Rh Rh Rh Rh Rh Rh Rh Rh Rh Rh Rh Rh Rh Rh Rh Rh Rh Rh Rh Rh Rh Rh Rh Rh Rh Rh Rh Rh Rh Rh Rh Rh Rh Rh Rh Rh Rh Rh Rh Rh Rh Rh Rh Rh Rh Rh Rh Rh Rh Rh Rh Rh Rh Rh Rh Rh Rh Rh Rh Rh Rh Rh Rh Rh Rh Rh Rh Rh Rh Rh Rh Rh Rh Rh Rh Rh Rh Rh Rh Rh Rh Rh Rh Rh Rh Rh Rh Rh Rh Rh Rh Rh Rh Rh Rh Rh Rh Rh Rh Rh Rh Rh Rh Rh Rh Rh Rh Rh Rh Rh Rh Rh Rh Rh Rh Rh Rh Rh Rh Rh Rh Rh Rh Ag", "lowest_form_A": [[-3.36, 5.82, 0.0], [-2.02, 3.49, 0.0], [-0.67, 5.82, 0.0], [0.67, 8.15, 0.0], [0.67, 3.49, 0.0], [2.02, 5.82, 0.0], [3.36, 8.15, 0.0], [2.02, 1.16, 0.0], [3.36, 3.49, 0.0], [4.7, 5.82, 0.0], [6.05, 3.49, 0.0], [7.39, 5.82, 0.0], [-4.7, 5.04, 2.2], [-2.02, 6.59, 4.39], [-3.36, 5.82, 6.58], [-4.71, 5.04, 8.78], [-2.0, 6.59, 10.95], [-2.0, 6.59, 15.39], [-4.71, 5.04, 17.56], [-3.36, 5.82, 19.75], [-2.02, 6.6, 21.95], [-4.7, 5.04, 24.14], [-3.36, 2.71, 2.2], [-0.68, 4.26, 4.39], [-2.02, 3.49, 6.59], [-3.36, 2.71, 8.78], [-0.71, 4.26, 11.01], [-0.71, 4.26, 15.33], [-3.36, 2.71, 17.56], [-2.02, 3.49, 19.75], [-0.67, 4.26, 21.95], [-3.36, 2.71, 24.14], [-2.02, 5.04, 2.2], [0.67, 6.59, 4.39], [-0.68, 5.82, 6.58], [-2.02, 5.04, 8.78], [0.67, 6.59, 10.97], [-0.63, 5.81, 13.17], [0.67, 6.59, 15.37], [-2.02, 5.04, 17.55], [-0.68, 5.82, 19.75], [0.67, 6.59, 21.94], [-2.02, 5.04, 24.14], [-0.67, 7.37, 2.2], [2.01, 8.92, 4.39], [0.67, 8.14, 6.59], [-0.67, 7.37, 8.78], [2.02, 8.93, 10.98], [0.67, 8.14, 13.17], [2.02, 8.93, 15.36], [-0.67, 7.37, 17.56], [0.66, 8.14, 19.75], [2.01, 8.92, 21.95], [-0.67, 7.37, 24.13], [-0.67, 2.72, 2.2], [2.01, 4.26, 4.39], [0.67, 3.49, 6.59], [-0.68, 2.72, 8.79], [2.0, 4.26, 10.98], [0.63, 3.48, 13.17], [2.0, 4.26, 15.36], [-0.68, 2.72, 17.55], [0.67, 3.49, 19.75], [2.01, 4.27, 21.94], [-0.68, 2.71, 24.14], [0.67, 5.04, 2.2], [3.36, 6.59, 4.39], [2.01, 5.81, 6.6], [0.66, 5.04, 8.79], [3.37, 6.59, 10.98], [2.01, 5.82, 13.17], [3.37, 6.59, 15.36], [0.66, 5.04, 17.55], [2.01, 5.81, 19.74], [3.36, 6.59, 21.94], [0.67, 5.04, 24.13], [2.01, 7.37, 2.2], [4.7, 8.92, 4.39], [3.36, 8.14, 6.58], [2.02, 7.37, 8.78], [4.7, 8.88, 10.94], [3.35, 8.1, 13.17], [4.7, 8.88, 15.4], [2.02, 7.37, 17.55], [3.36, 8.14, 19.76], [4.7, 8.92, 21.95], [2.01, 7.37, 24.13], [0.67, 0.39, 2.2], [3.36, 1.94, 4.39], [2.02, 1.16, 6.59], [0.66, 0.39, 8.79], [3.34, 1.94, 10.95], [1.98, 1.16, 13.17], [3.34, 1.94, 15.38], [0.66, 0.39, 17.55], [2.02, 1.16, 19.74], [3.36, 1.94, 21.94], [0.67, 0.39, 24.13], [2.01, 2.71, 2.2], [4.7, 4.26, 4.39], [3.36, 3.49, 6.58], [2.01, 2.72, 8.78], [4.7, 4.25, 10.98], [3.34, 3.51, 13.17], [4.7, 4.25, 15.36], [2.0, 2.72, 17.55], [3.36, 3.49, 19.75], [4.7, 4.26, 21.95], [2.01, 2.71, 24.13], [3.36, 5.04, 2.2], [6.04, 6.59, 4.39], [4.7, 5.82, 6.59], [3.36, 5.04, 8.79], [6.04, 6.61, 11.0], [4.71, 5.84, 13.17], [6.04, 6.61, 15.34], [3.36, 5.04, 17.55], [4.7, 5.82, 19.75], [6.04, 6.59, 21.95], [3.36, 5.04, 24.13], [4.7, 2.71, 2.2], [7.39, 4.27, 4.39], [6.04, 3.5, 6.59], [4.7, 2.71, 8.78], [7.38, 4.27, 10.98], [6.05, 3.51, 13.17], [7.38, 4.27, 15.36], [4.7, 2.71, 17.55], [6.04, 3.5, 19.74], [7.39, 4.27, 21.94], [4.7, 2.71, 24.14], [6.04, 5.04, 2.2], [8.73, 6.59, 4.39], [7.39, 5.82, 6.59], [6.04, 5.04, 8.79], [8.71, 6.6, 10.98], [7.37, 5.85, 13.17], [8.71, 6.6, 15.36], [6.04, 5.04, 17.55], [7.39, 5.82, 19.75], [8.73, 6.59, 21.95], [6.04, 5.04, 24.13], [-3.3, 5.71, 13.17]], "top_of_the_easiest_route_A": [[-3.36, 5.82, 0.0], [-2.02, 3.49, 0.0], [-0.67, 5.82, 0.0], [0.67, 8.15, 0.0], [0.67, 3.49, 0.0], [2.02, 5.82, 0.0], [3.36, 8.15, 0.0], [2.02, 1.16, 0.0], [3.36, 3.49, 0.0], [4.7, 5.82, 0.0], [6.05, 3.49, 0.0], [7.39, 5.82, 0.0], [-4.7, 5.04, 2.2], [-2.02, 6.59, 4.39], [-3.36, 5.82, 6.6], [-4.71, 5.03, 8.79], [-2.0, 6.59, 10.95], [-2.0, 6.59, 15.39], [-4.71, 5.04, 17.55], [-3.36, 5.82, 19.74], [-2.02, 6.59, 21.95], [-4.7, 5.04, 24.14], [-3.36, 2.71, 2.2], [-0.68, 4.26, 4.39], [-2.02, 3.49, 6.58], [-3.36, 2.7, 8.77], [-0.69, 4.26, 11.0], [-0.69, 4.26, 15.33], [-3.36, 2.7, 17.57], [-2.02, 3.49, 19.76], [-0.67, 4.26, 21.95], [-3.36, 2.71, 24.14], [-2.02, 5.04, 2.2], [0.67, 6.59, 4.39], [-0.68, 5.82, 6.58], [-2.02, 5.04, 8.79], [0.68, 6.59, 10.97], [-0.64, 5.83, 13.17], [0.68, 6.59, 15.36], [-2.02, 5.04, 17.55], [-0.68, 5.82, 19.75], [0.67, 6.59, 21.94], [-2.02, 5.04, 24.14], [-0.67, 7.37, 2.2], [2.01, 8.92, 4.39], [0.67, 8.14, 6.6], [-0.67, 7.37, 8.78], [1.99, 8.94, 10.95], [0.6, 8.15, 13.17], [1.99, 8.94, 15.38], [-0.67, 7.37, 17.56], [0.67, 8.14, 19.74], [2.01, 8.92, 21.95], [-0.67, 7.37, 24.14], [-0.67, 2.72, 2.2], [2.01, 4.27, 4.39], [0.67, 3.49, 6.59], [-0.67, 2.72, 8.77], [2.02, 4.27, 10.98], [0.62, 3.5, 13.17], [2.02, 4.27, 15.35], [-0.67, 2.72, 17.57], [0.67, 3.49, 19.75], [2.02, 4.27, 21.95], [-0.67, 2.71, 24.14], [0.67, 5.04, 2.2], [3.36, 6.59, 4.39], [2.01, 5.81, 6.6], [0.67, 5.04, 8.79], [3.39, 6.58, 11.03], [2.02, 5.8, 13.17], [3.39, 6.58, 15.31], [0.67, 5.04, 17.55], [2.01, 5.81, 19.74], [3.36, 6.59, 21.95], [0.67, 5.04, 24.13], [2.01, 7.37, 2.2], [4.7, 8.92, 4.39], [3.36, 8.14, 6.58], [2.02, 7.37, 8.79], [4.71, 8.86, 10.96], [3.13, 8.22, 13.17], [4.7, 8.86, 15.38], [2.02, 7.37, 17.55], [3.36, 8.14, 19.76], [4.7, 8.92, 21.95], [2.01, 7.37, 24.13], [0.67, 0.39, 2.2], [3.36, 1.94, 4.39], [2.02, 1.16, 6.59], [0.66, 0.39, 8.77], [3.35, 1.94, 10.95], [1.96, 1.19, 13.17], [3.35, 1.94, 15.38], [0.66, 0.39, 17.57], [2.02, 1.16, 19.75], [3.36, 1.94, 21.94], [0.67, 0.39, 24.14], [2.02, 2.71, 2.2], [4.7, 4.26, 4.39], [3.36, 3.49, 6.59], [2.01, 2.72, 8.78], [4.7, 4.26, 10.99], [3.35, 3.54, 13.17], [4.7, 4.26, 15.34], [2.01, 2.72, 17.56], [3.36, 3.49, 19.75], [4.7, 4.26, 21.95], [2.01, 2.71, 24.13], [3.36, 5.04, 2.2], [6.04, 6.59, 4.38], [4.7, 5.82, 6.59], [3.36, 5.04, 8.79], [6.09, 6.56, 10.9], [5.21, 7.07, 13.17], [6.09, 6.56, 15.43], [3.36, 5.04, 17.54], [4.7, 5.82, 19.75], [6.04, 6.59, 21.95], [3.36, 5.04, 24.14], [4.7, 2.71, 2.2], [7.39, 4.26, 4.39], [6.04, 3.49, 6.58], [4.7, 2.71, 8.78], [7.37, 4.26, 10.97], [5.99, 3.56, 13.17], [7.37, 4.26, 15.37], [4.7, 2.71, 17.55], [6.04, 3.49, 19.76], [7.39, 4.26, 21.95], [4.7, 2.71, 24.14], [6.05, 5.04, 2.2], [8.73, 6.59, 4.39], [7.38, 5.82, 6.57], [6.04, 5.03, 8.77], [8.73, 6.62, 10.97], [7.39, 5.82, 13.17], [8.73, 6.62, 15.37], [6.04, 5.03, 17.57], [7.38, 5.82, 19.76], [8.73, 6.59, 21.95], [6.04, 5.04, 24.14], [-3.31, 5.73, 13.17]]}, "run_times": ["search for forms and paths on the learned potential PET-MAD, 12 runs (107 to 144 atoms): 2 to 3,714 s each on 8 vCPUs (AMD EPYC, Intel Xeon).", "search for forms and paths on the learned potential PET-MAD, 2 runs (143 to 145 atoms): 560 to 11,573 s each on 16 vCPUs (AMD EPYC).", "force constants on the learned potential PET-MAD, from which DFT's optimiser starts, 7 runs (143 to 144 atoms): 36 to 98 s each on 8 vCPUs (AMD EPYC, Intel Xeon).", "r²SCAN relaxations of forms, paths and saddles in the DFT code, 9 runs (143 to 144 atoms): 12 to 66 s each on one H100.", "r²SCAN single point, with a search for lower electronic states, in the DFT code, 14 runs (107 to 144 atoms): 34 to 71 s each on one H100.", "PBEsol stresses of the perfect crystal, for its lattice, in the DFT code (1 atoms): 6 s on 16 vCPUs (AMD EPYC).", "PBEsol single point, with a search for lower electronic states, in the DFT code, 5 runs (143 to 144 atoms): 26 to 31 s each on one H100.", "RPBE stresses of the perfect crystal, for its lattice, in the DFT code (1 atoms): 5 s on 16 vCPUs (AMD EPYC).", "RPBE single point, with a search for lower electronic states, in the DFT code, 5 runs (143 to 144 atoms): 29 to 34 s each on one H100.", "r²SCAN single point, with a search for lower electronic states, in the DFT code, 2 runs (108 to 144 atoms): 39 to 54 s each on one H200.", "PBEsol single point, with a search for lower electronic states, in the DFT code (144 atoms): 29 s on one H200.", "RPBE single point, with a search for lower electronic states, in the DFT code (144 atoms): 31 s on one H200.", "r²SCAN relaxations of forms, paths and saddles in the DFT code, 6 runs (107 to 108 atoms): 252 to 604 s each on 8 vCPUs (AMD EPYC 9755, Intel Xeon 6975P-C).", "PBEsol single point, with a search for lower electronic states, in the DFT code, 4 runs (107 to 108 atoms): 139 to 409 s each on 8 vCPUs (AMD EPYC, AMD EPYC 9755).", "RPBE single point, with a search for lower electronic states, in the DFT code, 4 runs (107 to 108 atoms): 259 to 408 s each on 8 vCPUs (AMD EPYC, AMD EPYC 9755, Intel Xeon 6975P-C)."]}